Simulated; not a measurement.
{"material": "amorphous SiO₂/largely crystalline HfO₂ with an oxide layer of Hg, at 3.6×10¹⁴ cations/cm²", "family": "thinner and thicker dipole layers between amorphous silica and largely crystalline hafnia", "design": {"dopant": "Hg", "codopant": null, "share": 50, "cations": 4}, "added_cations_1e14_per_cm2": {"Hg": 3.63}, "method": "Learned potentials made this structure. NEP89 quenched the two films, and PET-MAD relaxed them, and then, with every mass set to 25 u, melted the middle of the stack at 5000 K, held it at 3200 K for 4.5 ps, cooled it to 1400 K in 9 ps and then to 100 K, and relaxed it. r²SCAN at 500 eV (PAW, Γ point, dipole correction) then relaxed it for up to 12 steps, towards 0.12 eV/Å. Atoms tagged 0 stayed where the potentials put them, and those tagged 2 moved as one body. The undoped stacks' and crystalline oxides' values were calculated beforehand in the DFT code, with the same PAW files. A threshold shift is the vacuum step of a blank, which is the same stack with a layer of HfO₂, less this stack's. The blank's layer has as many cations as this one. What HSE06 adds to the blank is taken from a blank with eight. No cell was tested for whether bonds still join the silica to the hafnia.", "check_against_measurements": "At this dose the method failed its check. With La, Al and Y, mean shifts from the blank were 0.165 V off, where predicting no shift gives 0.166, though the three came out in the measured order. From the stack with no layer, which wasn't the check's zero, they were 0.05 V off. The measured values were interpolated or scaled from other doses, and the other elements and quantities are unchecked at this one. No measured shift was compared for Hg.", "limits": "There is no silicon channel, gate metal or fixed charge, and the layer was put at the interface by hand. The potentials have no explicit long-range electrostatics. PET-MAD's energies favour large dipoles more than r²SCAN's do, so it probably exaggerates differences between layers. The slab's free faces can set its gap. The melt's height is fixed by an assumed volume for each oxide, which the added thickness mostly repeats.", "note": "This is one small glass. Its step scatters from glass to glass by 0.6 to 1.2 V, depending on the layer, so only the mean of many is a prediction. A state's shares are as the DFT code divides it among the atoms, and another division would give other shares.", "zero_of_the_shifts": "The blank only adds HfO₂ to HfO₂, which should shift nothing, yet its vacuum step lies 0.21 ± 0.05 V from that of the stack with no layer, for an unknown cause. So the zero of these shifts is unsure by about that much, and those from the blank were mostly more negative than the measured ones.", "threshold_shift_of_all_cells_V": {"mean": -0.625, "standard_error": 0.087, "cells": 96, "mean_from_the_stack_with_no_layer": -0.365}, "r2SCAN": {"vacuum_step_hafnia_less_silica_eV": -1.94, "slab_gap_eV": 3.661, "highest_filled_state_shares": {"Si": 0.04, "O": 0.88, "Hf": 0.0, "Hg": 0.08}, "lowest_empty_state_shares": {"Si": 0.0, "O": 0.4, "Hf": 0.52, "Hg": 0.08}, "threshold_shift_V": 0.408, "largest_force_left_eV_per_angstrom": 3.744, "dopants": {"Hg": {"effective_coordination_number": 1.6, "oxygen_bond_angstrom": 2.054, "share_of_its_oxygens_on_Si": 0.57, "share_of_its_oxygens_on_Hf": 0.43}}, "Si_O_Si_bridges": 45, "oxygens_on_one_Si": 6, "O_O_bonds": 1}, "structure_from_the_learned_potentials": {"cell_angstrom": [10.5, 10.5, 28.0], "elements": "Si O O Si O O O O O O O O O O Si O O O O Si O Si O Si O O O Si O O Si O Si Si O O O O O Si O O Si Si Si Si Si O O O O O O Si Si O O O Si Si Si Si O O O O O O Si Si O O O O Hf O O Hf Hf O O Hf O O O O O Hf Hf O O Hf Hf O O Hf O O O O O Hf O O O Hf Hf Hf O O Hf O O O Hf O O O O O O O O Hf O Hf Hf Hf Hf O O O O O O O O Hf Hf Hf Hf O O O Hg Hg O O Hg O O Hg", "tags": "10011111001101001000000010101101100110010001010000011001001111001111100122122122222111111222112121112121222112121222112211221121211122121222111111111111", "positions_angstrom": [[5.944, 5.137, 9.959], [6.033, 1.217, 6.455], [3.886, 8.082, 8.771], [4.29, 4.773, 12.644], [1.39, 1.437, 12.071], [5.207, 5.169, 13.921], [10.335, 0.457, 9.953], [6.588, 3.673, 9.858], [4.447, 2.524, 8.182], [1.002, 2.716, 5.418], [3.683, 3.203, 12.472], [7.638, 1.866, 11.189], [8.086, 0.843, 8.141], [1.299, 7.769, 9.775], [3.244, 1.565, 8.711], [6.092, 9.52, 7.987], [1.324, 3.958, 11.918], [9.304, 9.105, 8.19], [6.905, 5.936, 6.184], [1.547, 9.244, 6.022], [5.449, 5.414, 8.434], [9.769, 4.477, 8.651], [0.288, 3.91, 7.551], [2.596, 6.413, 6.145], [6.673, 10.45, 12.574], [10.462, 9.365, 5.743], [8.036, 9.956, 10.384], [6.982, 0.121, 7.157], [8.535, 9.537, 18.168], [4.835, 5.133, 11.141], [2.14, 1.703, 6.033], [9.229, 7.442, 10.762], [7.947, 6.869, 11.619], [4.805, 9.402, 8.958], [7.857, 9.764, 6.089], [9.082, 3.193, 9.311], [0.785, 6.54, 11.943], [8.753, 5.523, 7.961], [1.642, 5.239, 5.547], [2.341, 2.703, 11.643], [5.622, 3.816, 6.282], [9.032, 7.354, 6.126], [8.516, 5.862, 6.397], [7.944, 0.403, 11.71], [4.952, 2.414, 6.631], [0.298, 0.318, 11.569], [9.152, 8.893, 6.555], [4.192, 6.049, 6.126], [2.104, 0.169, 5.481], [2.278, 7.878, 5.44], [9.487, 4.816, 5.536], [2.819, 2.192, 10.151], [0.882, 9.376, 11.911], [5.515, 5.344, 6.798], [2.284, 7.912, 8.522], [5.215, 9.454, 10.528], [2.138, 6.531, 7.7], [2.01, 1.713, 7.669], [9.005, 10.381, 9.157], [0.187, 6.81, 10.49], [1.45, 5.361, 12.77], [7.994, 3.261, 10.521], [3.814, 0.082, 8.549], [1.738, 9.137, 7.626], [0.098, 5.412, 9.679], [9.401, 0.465, 12.431], [7.087, 6.161, 10.421], [4.627, 8.829, 13.074], [5.808, 9.162, 12.043], [0.465, 4.179, 5.961], [3.65, 2.209, 5.684], [6.906, 8.006, 12.094], [7.23, 10.008, 22.515], [1.982, 2.997, 22.533], [10.198, 8.236, 18.162], [1.982, 10.002, 22.521], [4.425, 6.494, 22.582], [3.389, 8.024, 18.789], [5.854, 2.997, 21.041], [9.669, 3.001, 22.579], [7.229, 3.004, 22.509], [0.609, 10.002, 21.049], [9.671, 6.504, 22.573], [5.674, 4.716, 16.751], [3.013, 5.744, 12.857], [0.567, 10.016, 18.99], [1.741, 0.46, 16.323], [5.001, 1.141, 17.967], [6.865, 4.557, 18.319], [1.982, 6.504, 22.531], [4.426, 2.992, 22.577], [0.611, 3.003, 21.058], [2.548, 4.468, 18.195], [8.562, 3.238, 18.95], [9.995, 4.752, 20.763], [6.958, 8.148, 18.162], [2.018, 8.25, 20.569], [0.915, 4.909, 17.052], [3.272, 10.27, 18.361], [3.378, 6.122, 18.95], [7.266, 8.251, 20.564], [1.499, 6.63, 15.782], [9.993, 8.253, 20.757], [10.22, 7.575, 16.238], [2.021, 4.754, 20.576], [8.524, 8.252, 22.146], [3.274, 1.244, 22.154], [8.381, 1.197, 18.555], [4.53, 8.069, 17.156], [7.268, 4.76, 20.56], [3.166, 9.607, 16.264], [4.425, 9.994, 22.579], [1.863, 8.118, 17.498], [9.671, 10.002, 22.572], [8.521, 1.252, 22.143], [7.265, 1.253, 20.557], [10.036, 1.463, 17.449], [6.098, 6.45, 18.965], [9.994, 1.255, 20.759], [4.738, 1.245, 20.758], [6.73, 7.386, 16.249], [3.228, 2.538, 17.973], [4.743, 4.748, 20.766], [3.274, 8.244, 22.155], [5.737, 2.995, 18.97], [5.032, 6.175, 15.748], [8.521, 4.752, 22.146], [1.551, 1.16, 18.15], [5.856, 9.998, 21.047], [8.614, 6.959, 18.462], [8.446, 4.806, 17.02], [0.47, 6.478, 19.039], [2.018, 1.257, 20.569], [4.742, 8.246, 20.764], [0.854, 5.438, 14.26], [7.231, 6.503, 22.525], [6.956, 1.42, 17.343], [0.612, 6.503, 21.054], [5.86, 6.498, 21.052], [3.277, 4.745, 22.159], [9.878, 4.802, 18.379], [5.885, 9.923, 18.933], [3.191, 5.59, 16.366], [4.629, 0.428, 16.189], [2.711, 9.017, 12.57], [9.508, 2.542, 15.716], [8.61, 4.256, 11.593], [8.434, 6.216, 13.025], [8.436, 6.918, 14.988], [0.862, 3.223, 18.936], [2.624, 8.082, 14.972], [8.978, 3.7, 13.532]]}, "structure_after_r2SCAN": {"cell_angstrom": [10.5, 10.5, 28.0], "elements": "Si O O Si O O O O O O O O O O Si O O O O Si O Si O Si O O O Si O O Si O Si Si O O O O O Si O O Si Si Si Si Si O O O O O O Si Si O O O Si Si Si Si O O O O O O Si Si O O O O Hf O O Hf Hf O O Hf O O O O O Hf Hf O O Hf Hf O O Hf O O O O O Hf O O O Hf Hf Hf O O Hf O O O Hf O O O O O O O O Hf O Hf Hf Hf Hf O O O O O O O O Hf Hf Hf Hf O O O Hg Hg O O Hg O O Hg", "tags": "10011111001101001000000010101101100110010001010000011001001111001111100122122122222111111222112121112121222112121222112211221121211122121222111111111111", "positions_angstrom": [[5.956, 5.248, 9.919], [6.033, 1.217, 6.455], [3.886, 8.082, 8.771], [4.256, 4.336, 12.338], [1.235, 1.281, 12.137], [5.32, 4.56, 13.508], [10.248, 0.371, 10.013], [7.115, 4.146, 9.968], [4.447, 2.524, 8.182], [1.002, 2.716, 5.418], [3.524, 2.84, 12.428], [7.493, 1.941, 11.015], [8.086, 0.843, 8.141], [1.271, 7.793, 9.8], [3.244, 1.565, 8.711], [6.092, 9.52, 7.987], [1.32, 3.766, 11.372], [9.304, 9.105, 8.19], [6.905, 5.936, 6.184], [1.547, 9.244, 6.022], [5.449, 5.414, 8.434], [9.769, 4.477, 8.651], [0.288, 3.91, 7.551], [2.596, 6.413, 6.145], [6.366, 10.72, 12.47], [10.462, 9.365, 5.743], [7.908, 9.971, 10.365], [6.982, 0.121, 7.157], [8.893, 7.986, 17.74], [4.777, 4.723, 10.877], [2.14, 1.703, 6.033], [9.143, 7.469, 10.766], [7.715, 7.129, 11.533], [4.805, 9.402, 8.958], [7.857, 9.764, 6.089], [9.321, 3.145, 9.421], [0.731, 6.398, 11.929], [8.753, 5.523, 7.961], [1.642, 5.239, 5.547], [2.211, 2.438, 11.542], [5.622, 3.816, 6.282], [9.032, 7.354, 6.126], [8.516, 5.862, 6.397], [7.716, 0.489, 11.634], [4.952, 2.414, 6.631], [0.091, 0.221, 11.619], [9.152, 8.893, 6.555], [4.192, 6.049, 6.126], [2.104, 0.169, 5.481], [2.278, 7.878, 5.44], [9.487, 4.816, 5.536], [2.772, 1.863, 10.172], [0.548, 9.242, 12.097], [5.515, 5.344, 6.798], [2.284, 7.912, 8.522], [5.097, 9.473, 10.555], [2.138, 6.531, 7.7], [2.01, 1.713, 7.669], [8.936, 10.353, 9.152], [0.118, 6.848, 10.487], [1.419, 5.018, 12.384], [8.273, 3.289, 10.652], [3.814, 0.082, 8.549], [1.738, 9.137, 7.626], [0.018, 5.481, 9.668], [9.166, 0.535, 12.427], [6.621, 6.602, 10.455], [4.4, 8.921, 13.076], [5.628, 9.314, 12.077], [0.465, 4.179, 5.961], [3.65, 2.209, 5.684], [6.884, 8.348, 12.158], [7.626, 8.63, 21.945], [2.378, 1.619, 21.962], [10.662, 6.944, 17.609], [2.378, 8.624, 21.95], [4.821, 5.116, 22.011], [3.71, 6.721, 18.276], [6.25, 1.619, 20.471], [10.065, 1.623, 22.008], [7.625, 1.626, 21.938], [1.005, 8.624, 20.478], [10.067, 5.126, 22.002], [6.289, 3.497, 16.131], [2.992, 5.332, 12.567], [0.981, 8.641, 18.415], [2.238, -0.79, 15.712], [5.464, -0.143, 17.48], [7.269, 3.306, 17.794], [2.378, 5.126, 21.961], [4.822, 1.614, 22.006], [1.007, 1.625, 20.487], [3.061, 3.139, 17.603], [8.936, 1.963, 18.059], [10.391, 3.374, 20.193], [7.158, 6.879, 17.559], [2.414, 6.872, 19.998], [1.384, 3.585, 16.543], [3.677, 8.956, 17.744], [3.749, 4.817, 18.451], [7.662, 6.873, 19.993], [2.023, 5.477, 15.3], [10.389, 6.875, 20.187], [10.639, 6.595, 15.648], [2.417, 3.376, 20.005], [8.92, 6.874, 21.575], [3.67, -0.134, 21.584], [8.83, -0.284, 18.046], [4.908, 6.791, 16.651], [7.664, 3.382, 19.989], [3.733, 8.454, 15.62], [4.821, 8.616, 22.009], [2.198, 6.773, 17.0], [10.067, 8.624, 22.001], [8.917, -0.126, 21.572], [7.661, -0.125, 19.987], [10.458, -0.058, 16.928], [6.408, 5.146, 18.382], [10.39, -0.123, 20.188], [5.134, -0.133, 20.187], [7.083, 6.254, 15.744], [3.688, 1.198, 17.432], [5.139, 3.37, 20.196], [3.67, 6.866, 21.584], [6.158, 1.727, 18.38], [5.46, 5.073, 15.366], [8.917, 3.374, 21.576], [1.991, -0.181, 17.552], [6.252, 8.62, 20.476], [8.919, 5.07, 17.587], [9.01, 4.235, 16.496], [0.795, 5.186, 18.479], [2.414, -0.121, 19.999], [5.138, 6.868, 20.193], [0.912, 4.632, 13.88], [7.627, 5.125, 21.955], [7.432, -0.031, 16.855], [1.008, 5.125, 20.484], [6.256, 5.12, 20.481], [3.673, 3.367, 21.589], [10.464, 3.373, 17.906], [6.236, 8.599, 18.376], [3.627, 4.248, 15.923], [5.184, -0.757, 15.682], [2.502, 9.022, 12.453], [9.688, 1.45, 15.59], [9.084, 3.906, 11.875], [8.016, 6.238, 12.791], [9.264, 6.274, 14.223], [1.283, 1.833, 18.364], [3.195, 6.794, 14.536], [9.201, 3.09, 13.729]]}, "run_times": ["melt and quench of 2 cells with the learned potential PET-MAD, 64 runs (152 atoms): 1,968 to 5,319 s each on 4 vCPUs (AMD EPYC, Intel Xeon).", "r²SCAN relaxation, 122 runs (152 atoms): 125 to 1,780 s each on 16 vCPUs (AMD EPYC, Intel Xeon).", "HSE06 single point, 4 runs (152 atoms): 335 to 426 s each on 16 vCPUs (AMD EPYC)."]}